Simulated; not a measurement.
{"material": "amorphous SiO₂/largely crystalline HfO₂ with an oxide layer of 75% Mo and 25% Ti", "family": "dipole layers between amorphous silica and largely crystalline hafnia", "design": {"dopant": "Mo", "codopant": "Ti", "share": 25}, "added_cations_1e14_per_cm2": {"Mo": 5.44, "Ti": 1.81}, "method": "Learned potentials made this structure. NEP89 quenched the two films, and PET-MAD relaxed them, and then, with every mass set to 25 u, melted the middle of the stack at 5000 K, held it at 3200 K for 4.5 ps, cooled it to 1400 K in 9 ps and then to 100 K, and relaxed it. r²SCAN at 500 eV (PAW, Γ point, dipole correction) then relaxed it for up to 12 steps, towards 0.12 eV/Å. Atoms tagged 0 stayed where the potentials put them, and those tagged 2 moved as one body. The undoped stacks' and crystalline oxides' values were calculated beforehand in the DFT code, with the same PAW files. A threshold shift is the vacuum step of a blank, which is the same stack with a layer of HfO₂, less this stack's.", "check_against_measurements": "This method missed its check: for six elements, differences between mean shifts were 0.32 V off, where 0.25 was allowed and predicting no change gives 0.44. That supports a large change's direction, and not its size. The other quantities are unchecked. No measured shift was compared for Mo. Measured with Ti alone, in other stacks: about +0.25 V for 1 nm of its oxide (Maeng et al., Applied Physics Letters 96, 082905, 2010).", "limits": "There is no silicon channel, gate metal or fixed charge, and the layer was put at the interface by hand. The potentials have no explicit long-range electrostatics. PET-MAD's energies favour large dipoles more than r²SCAN's do, so it probably exaggerates differences between layers. The slab's free faces can set its gap. The melt's height is fixed by an assumed volume for each oxide, which the added thickness mostly repeats.", "note": "This is one small glass. Its step scatters from glass to glass by 0.6 to 1.2 V, depending on the layer, so only the mean of many is a prediction. A state's shares are as the DFT code divides it among the atoms, and another division would give other shares.", "zero_of_the_shifts": "The blank only adds HfO₂ to HfO₂, which should shift nothing, yet its vacuum step lies 0.26 ± 0.05 V from that of the stack with no layer, for an unknown cause. So the zero of these shifts is unsure by about that much, and those from the blank were mostly more negative than the measured ones.", "threshold_shift_of_all_cells_V": {"mean": -0.298, "standard_error": 0.073, "cells": 119, "mean_from_the_stack_with_no_layer": -0.015}, "r2SCAN": {"vacuum_step_hafnia_less_silica_eV": -0.672, "slab_gap_eV": 2.593, "highest_filled_state_shares": {"O": 0.94, "Si": 0.0, "Hf": 0.05, "Mo": 0.0, "Ti": 0.01}, "lowest_empty_state_shares": {"O": 0.36, "Si": 0.01, "Hf": 0.01, "Mo": 0.55, "Ti": 0.08}, "threshold_shift_V": 0.218, "largest_force_left_eV_per_angstrom": 0.087, "dopants": {"Mo": {"effective_coordination_number": 3.95, "oxygen_bond_angstrom": 1.785, "share_of_its_oxygens_on_Si": 0.08, "share_of_its_oxygens_on_Hf": 0.62}, "Ti": {"effective_coordination_number": 3.98, "oxygen_bond_angstrom": 1.855, "share_of_its_oxygens_on_Si": 0.0, "share_of_its_oxygens_on_Hf": 0.78}}, "Si_O_Si_bridges": 46, "oxygens_on_one_Si": 4, "O_O_bonds": 0}, "structure_from_the_learned_potentials": {"cell_angstrom": [10.5, 10.5, 31.0], "elements": "O O Si Si Si O O O Si O O Si O O Si O Si O Si Si O O O O O Si O Si O O O O Si O Si Si O O Si O O O O Si O O O O O O Si O O Si O O O O O O Si O Si O Si Si O O O Si Si O O O O O O O Hf O O Hf O Hf O Hf Hf O Hf O Hf Hf O O Hf O O O Hf O O O O O O Hf O O Hf O O Hf O O Hf O Hf O Hf O Hf Hf Hf O Hf O Hf O O O Hf O O O O O O O O O Hf O O Hf O O O O Mo O Mo O O Ti O O O O O O Ti O O O O O O O O Mo Mo Mo O Mo", "tags": "111000111001100110111010000111100000001000100111101011110011111010111000221111211121221112211211222122211221112111112111122122111212121122111112111111111111111111111111111111", "positions_angstrom": [[5.191, 8.9, 10.629], [9.581, 0.918, 10.723], [0.714, 6.526, 11.26], [5.177, 0.056, 7.11], [10.236, 8.836, 7.495], [8.065, 0.122, 8.809], [2.907, 3.286, 12.41], [2.145, 9.715, 10.367], [6.288, 0.788, 12.742], [1.141, 4.42, 7.889], [4.697, 5.555, 5.929], [1.427, 3.793, 12.746], [7.523, 1.308, 13.609], [2.021, 5.082, 5.524], [1.091, 3.98, 6.323], [1.356, 7.826, 11.969], [4.454, 8.89, 13.489], [6.965, 6.523, 7.072], [9.102, 10.099, 9.918], [4.754, 4.843, 9.73], [1.187, 6.38, 9.707], [5.476, 10.496, 8.672], [8.02, 6.907, 9.409], [4.266, 1.364, 6.71], [8.49, 2.088, 7.08], [3.159, 6.142, 6.055], [2.283, 10.496, 5.739], [5.323, 10.464, 10.239], [1.169, 5.169, 11.983], [1.539, 1.759, 10.593], [4.937, 6.356, 10.255], [9.384, 10.019, 6.699], [2.674, 8.983, 6.253], [4.204, 9.258, 6.83], [2.622, 1.268, 6.723], [8.585, 3.684, 6.736], [8.774, 4.814, 7.916], [2.877, 6.382, 7.642], [2.5, 0.718, 9.841], [6.706, 0.15, 6.503], [2.934, 7.616, 5.371], [1.292, 8.655, 7.084], [0.765, 10.482, 12.444], [8.154, 0.487, 7.231], [1.854, 2.555, 6.144], [8.509, 9.03, 10.968], [3.172, 4.581, 9.499], [3.112, 9.57, 12.904], [5.139, 3.855, 10.991], [9.471, 7.399, 7.303], [4.516, 3.274, 12.386], [7.084, 4.106, 6.145], [9.616, 6.637, 11.419], [0.362, 1.322, 11.616], [6.517, 0.605, 11.128], [5.716, 9.871, 13.285], [10.009, 3.853, 5.89], [5.543, 4.683, 8.293], [4.63, 7.467, 12.701], [9.765, 8.138, 17.465], [8.321, 7.425, 10.902], [2.421, 5.08, 18.078], [1.841, 9.363, 11.941], [2.164, 1.002, 8.282], [5.45, 7.452, 11.311], [2.068, 5.464, 8.705], [0.261, 2.668, 12.519], [4.007, 0.926, 10.393], [5.046, 1.832, 12.798], [8.352, 6.4, 7.935], [6.032, 5.204, 6.819], [10.206, 9.215, 9.076], [9.391, 3.324, 23.985], [1.885, 10.185, 23.366], [10.038, 1.753, 22.141], [8.326, 5.711, 18.159], [4.688, 6.664, 20.117], [7.56, 6.851, 20.486], [3.328, 8.585, 23.814], [9.343, 5.483, 14.217], [7.628, 4.511, 22.041], [0.759, 6.867, 18.024], [9.969, 8.668, 25.629], [5.84, 3.67, 22.523], [1.916, 1.59, 25.291], [3.096, 1.548, 23.628], [4.003, 7.428, 16.525], [5.049, 5.686, 22.705], [7.761, 1.53, 15.609], [4.145, 3.367, 23.78], [8.702, 1.406, 23.78], [0.684, 0.082, 21.556], [7.566, 9.826, 21.569], [6.826, 4.741, 24.525], [5.906, 10.468, 22.81], [2.104, 7.436, 16.671], [9.782, 7.018, 23.743], [7.228, 7.732, 25.556], [5.953, 6.605, 24.604], [8.213, 1.071, 19.702], [9.896, 10.16, 23.489], [1.52, 3.54, 23.491], [1.996, 8.636, 25.444], [4.651, 1.357, 22.002], [3.058, 1.388, 18.168], [0.642, 6.911, 25.204], [1.739, 6.8, 23.506], [2.132, 1.789, 21.805], [6.028, 7.235, 21.546], [2.319, 5.098, 21.58], [1.908, 5.016, 25.514], [3.619, 1.706, 20.287], [4.274, 5.574, 15.837], [7.076, 3.93, 19.606], [9.758, 1.929, 18.494], [5.372, 9.207, 20.823], [8.735, 5.228, 23.746], [7.841, 7.488, 15.895], [0.703, 3.342, 21.419], [9.508, 0.482, 16.883], [0.937, 6.844, 21.447], [3.039, 5.161, 23.805], [0.528, 3.373, 25.185], [4.758, 3.663, 17.926], [8.398, 8.528, 24.151], [9.911, 1.408, 25.473], [3.549, 8.518, 20.07], [10.134, 5.113, 21.985], [4.665, 3.621, 20.778], [7.395, 10.322, 24.149], [3.455, 5.074, 19.898], [9.932, 5.199, 25.526], [3.034, 8.07, 21.928], [5.412, 8.376, 23.367], [7.436, 6.972, 23.132], [0.289, 8.678, 21.328], [3.957, 6.752, 24.866], [4.323, 0.009, 24.052], [2.156, 10.361, 15.991], [6.878, 1.948, 22.997], [8.604, 5.173, 20.29], [9.884, 3.496, 19.829], [2.785, 10.333, 20.343], [0.703, 10.258, 25.079], [9.236, 2.976, 15.35], [3.262, 3.112, 15.885], [7.371, 10.083, 15.883], [2.174, 7.036, 19.676], [4.821, 3.868, 15.565], [0.749, 2.794, 17.344], [6.995, 10.33, 19.883], [6.698, 4.796, 16.05], [1.276, 9.261, 18.402], [6.286, 2.832, 18.566], [5.704, 6.93, 17.655], [7.339, 9.216, 18.664], [2.279, 3.211, 19.729], [10.336, 6.28, 19.78], [5.904, 2.381, 15.679], [6.98, 7.121, 11.732], [2.395, 3.271, 17.696], [0.357, 0.921, 19.737], [0.03, 5.422, 16.702], [3.965, 9.042, 17.971], [1.299, 4.127, 14.351], [7.77, 2.358, 17.554], [4.373, 8.557, 15.044], [9.854, 9.138, 14.817], [4.931, 4.145, 13.74], [7.185, 6.248, 16.958], [10.209, 4.468, 15.231], [9.01, 9.264, 16.256], [5.596, 1.139, 19.405], [2.51, 10.194, 17.622]]}, "structure_after_r2SCAN": {"cell_angstrom": [10.5, 10.5, 31.0], "elements": "O O Si Si Si O O O Si O O Si O O Si O Si O Si Si O O O O O Si O Si O O O O Si O Si Si O O Si O O O O Si O O O O O O Si O O Si O O O O O O Si O Si O Si Si O O O Si Si O O O O O O O Hf O O Hf O Hf O Hf Hf O Hf O Hf Hf O O Hf O O O Hf O O O O O O Hf O O Hf O O Hf O O Hf O Hf O Hf O Hf Hf Hf O Hf O Hf O O O Hf O O O O O O O O O Hf O O Hf O O O O Mo O Mo O O Ti O O O O O O Ti O O O O O O O O Mo Mo Mo O Mo", "tags": "111000111001100110111010000111100000001000100111101011110011111010111000221111211121221112211211222122211221112111112111122122111212121122111112111111111111111111111111111111", "positions_angstrom": [[5.207, 8.918, 10.638], [9.565, 0.921, 10.713], [0.693, 6.514, 11.255], [5.177, 0.056, 7.11], [10.236, 8.836, 7.495], [8.065, 0.122, 8.809], [2.832, 3.301, 12.47], [2.136, 9.697, 10.346], [6.217, 0.835, 12.786], [1.141, 4.42, 7.889], [4.697, 5.555, 5.929], [1.344, 3.794, 12.792], [7.427, 1.37, 13.684], [2.021, 5.082, 5.524], [1.091, 3.98, 6.323], [1.368, 7.799, 11.962], [4.407, 8.913, 13.504], [6.965, 6.523, 7.072], [9.098, 10.096, 9.915], [4.749, 4.86, 9.742], [1.177, 6.368, 9.707], [5.476, 10.496, 8.672], [8.009, 6.908, 9.405], [4.266, 1.364, 6.71], [8.49, 2.088, 7.08], [3.159, 6.142, 6.055], [2.283, 10.496, 5.739], [5.319, 10.483, 10.246], [1.093, 5.146, 11.986], [1.526, 1.734, 10.604], [4.926, 6.38, 10.252], [9.384, 10.019, 6.699], [2.674, 8.983, 6.253], [4.204, 9.258, 6.83], [2.622, 1.268, 6.723], [8.585, 3.684, 6.736], [8.774, 4.814, 7.916], [2.877, 6.382, 7.642], [2.49, 0.706, 9.84], [6.706, 0.15, 6.503], [2.934, 7.616, 5.371], [1.292, 8.655, 7.084], [0.723, 10.439, 12.414], [8.154, 0.487, 7.231], [1.854, 2.555, 6.144], [8.486, 9.036, 10.957], [3.171, 4.588, 9.498], [3.082, 9.586, 12.879], [5.083, 3.905, 11.05], [9.471, 7.399, 7.303], [4.444, 3.331, 12.446], [7.084, 4.106, 6.145], [9.601, 6.657, 11.412], [0.342, 1.304, 11.618], [6.476, 0.642, 11.174], [5.657, 9.914, 13.334], [10.009, 3.853, 5.89], [5.543, 4.683, 8.293], [4.625, 7.499, 12.714], [9.633, 8.208, 17.575], [8.301, 7.43, 10.898], [2.264, 5.156, 18.179], [1.822, 9.344, 11.916], [2.164, 1.002, 8.282], [5.442, 7.47, 11.32], [2.068, 5.464, 8.705], [0.22, 2.636, 12.535], [3.992, 0.925, 10.389], [4.983, 1.886, 12.832], [8.352, 6.4, 7.935], [6.032, 5.204, 6.819], [10.206, 9.215, 9.076], [9.24, 3.437, 24.112], [1.734, 10.297, 23.494], [9.898, 1.864, 22.262], [8.15, 5.798, 18.265], [4.526, 6.764, 20.246], [7.396, 6.94, 20.612], [3.177, 8.698, 23.942], [9.206, 5.531, 14.255], [7.471, 4.61, 22.161], [0.614, 6.919, 18.14], [9.819, 8.781, 25.757], [5.684, 3.778, 22.654], [1.765, 1.702, 25.418], [2.946, 1.661, 23.756], [3.868, 7.542, 16.602], [4.9, 5.801, 22.846], [7.608, 1.629, 15.688], [3.994, 3.479, 23.908], [8.552, 1.518, 23.908], [0.552, 0.191, 21.679], [7.39, 9.923, 21.689], [6.676, 4.853, 24.653], [5.756, 10.591, 22.951], [1.982, 7.516, 16.819], [9.631, 7.131, 23.871], [7.078, 7.844, 25.683], [5.802, 6.717, 24.732], [8.057, 1.14, 19.793], [9.745, 10.272, 23.617], [1.37, 3.653, 23.619], [1.846, 8.749, 25.572], [4.499, 1.474, 22.136], [2.894, 1.475, 18.295], [0.492, 7.024, 25.332], [1.588, 6.913, 23.633], [1.986, 1.911, 21.929], [5.867, 7.35, 21.669], [2.163, 5.201, 21.707], [1.758, 5.128, 25.641], [3.474, 1.82, 20.418], [4.123, 5.672, 15.916], [6.933, 3.994, 19.725], [9.604, 2.038, 18.627], [5.206, 9.297, 20.912], [8.585, 5.341, 23.873], [7.701, 7.588, 16.011], [0.555, 3.452, 21.551], [9.407, 0.559, 17.022], [0.77, 6.923, 21.574], [2.889, 5.274, 23.933], [0.377, 3.486, 25.313], [4.634, 3.752, 18.02], [8.248, 8.64, 24.278], [9.761, 1.52, 25.6], [3.365, 8.61, 20.195], [9.972, 5.213, 22.113], [4.498, 3.74, 20.912], [7.245, 10.434, 24.276], [3.285, 5.186, 20.016], [9.781, 5.311, 25.653], [2.907, 8.171, 22.056], [5.262, 8.489, 23.495], [7.284, 7.091, 23.255], [0.188, 8.779, 21.457], [3.807, 6.864, 24.994], [4.173, 0.121, 24.18], [1.936, 10.406, 16.147], [6.718, 2.061, 23.147], [8.432, 5.262, 20.411], [9.744, 3.6, 19.951], [2.63, 10.44, 20.489], [0.553, 10.37, 25.206], [9.113, 3.054, 15.441], [3.131, 3.208, 15.997], [7.254, 10.19, 15.992], [2.026, 7.088, 19.808], [4.685, 3.966, 15.647], [0.597, 2.896, 17.453], [6.83, 10.406, 19.989], [6.547, 4.888, 16.108], [1.152, 9.293, 18.597], [6.14, 2.906, 18.666], [5.546, 6.998, 17.741], [7.165, 9.293, 18.765], [2.138, 3.316, 19.838], [10.173, 6.377, 19.896], [5.754, 2.462, 15.741], [6.968, 7.12, 11.736], [2.248, 3.349, 17.8], [0.205, 1.02, 19.845], [-0.123, 5.514, 16.753], [3.819, 9.156, 18.078], [1.158, 4.16, 14.385], [7.618, 2.443, 17.634], [4.238, 8.586, 15.057], [9.744, 9.229, 14.962], [4.804, 4.214, 13.81], [7.034, 6.333, 17.041], [10.081, 4.542, 15.285], [8.893, 9.368, 16.394], [5.438, 1.24, 19.534], [2.333, 10.271, 17.772]]}, "run_times": ["melt and quench of 2 cells with the learned potential PET-MAD, 64 runs (174 atoms): 2,381 to 6,620 s each on 4 vCPUs (AMD EPYC, Intel Xeon).", "r²SCAN relaxation, 127 runs (174 atoms): 99 to 1,526 s each on 16 vCPUs (AMD EPYC, Intel Xeon).", "HSE06 single point, 4 runs (174 atoms): 614 to 946 s each on 16 vCPUs (AMD EPYC, Intel Xeon)."]}